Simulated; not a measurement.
{"formula": "Cs3CaHg2F9", "space_group": "P-3m1", "property": "electric field gradients and quadrupole couplings", "method": {"name": "r²SCAN", "program": "dft", "known_error": "These runs use's own PAW data, which differ from the ground state's."}, "notes": ["The gradients are for atoms at rest. Vzz is the tensor's principal value of largest size. A coupling is the size of eQVzz/h, for the isotope's tabulated quadrupole moment Q (Stone, IAEA, INDC(NDS)-0833, 2021). A site's number counts its element's sites in the structure's order.", "Spin–orbit coupling is left out, which can move the gradients at and beside Hg. In our tests it moved some heavy elements' by next to nothing, and Bi's in Bi₂Se₃ by over half.", "We haven't compared a gradient at Hg with measurement, so the known error doesn't cover it.", "The remaining notes are on the crystal's structure and ground state.", "The gap of a halide in r²SCAN is typically 25 to 35% too narrow, by our tests.", "With spin–orbit coupling a gap in r²SCAN is usually too narrow, so it needn't be nearer the real one than the gap without."], "structure": {"cell": {"a": 6.449, "c": 7.905}, "sites": [["Cs", "1a", 0, 0, 0], ["Cs", "2d", "1/3", "2/3", 0.3274], ["Ca", "1b", 0, 0, 0.5], ["Hg", "2d", "1/3", "2/3", 0.8278], ["F", "3e", 0.5, 0, 0], ["F", "6i", 0.1638, 0.8362, 0.6632]], "relaxed_in": "r²SCAN", "starting_structure": "a calculated one from the Alexandria database"}, "values": {"sites": {"Cs1": {"Vzz_1e21_V_per_m2": 0.5, "asymmetry": 0.0, "isotope": "133Cs", "quadrupole_coupling_size_MHz": 0.041, "highest_NQR_line_MHz": 0.009}, "Cs2": {"Vzz_1e21_V_per_m2": -0.23, "asymmetry": 0.0, "isotope": "133Cs", "quadrupole_coupling_size_MHz": 0.019, "highest_NQR_line_MHz": 0.004}, "Ca": {"Vzz_1e21_V_per_m2": 0.115, "asymmetry": 0.0, "isotope": "43Ca", "quadrupole_coupling_size_MHz": 0.113, "highest_NQR_line_MHz": 0.024}, "Hg": {"Vzz_1e21_V_per_m2": -0.123, "asymmetry": 0.0, "Vzz_axis": "along c", "isotope": "201Hg", "quadrupole_coupling_size_MHz": 1.15, "highest_NQR_line_MHz": 0.577}, "F1": {"Vzz_1e21_V_per_m2": 11.8, "asymmetry": 0.0}, "F2": {"Vzz_1e21_V_per_m2": 6.61, "asymmetry": 0.0}}}, "ground_state": {"method": "r²SCAN", "program": "dft", "energy_above_hull_meV_per_atom": 0, "magnetic_order": "none"}, "run_times": {"this_property": ["r²SCAN single point with electric field gradients (15 atoms, 144 k-points): 22 s on 4 vCPUs (Intel Xeon)."]}}